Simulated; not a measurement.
{"material": "amorphous SiO₂/largely crystalline HfO₂ with an oxide layer of 75% B and 25% Pm", "family": "dipole layers between amorphous silica and largely crystalline hafnia", "design": {"dopant": "B", "codopant": "Pm", "share": 25}, "added_cations_1e14_per_cm2": {"B": 5.44, "Pm": 1.81}, "method": "Learned potentials made this structure. NEP89 quenched the two films, and PET-MAD relaxed them, and then, with every mass set to 25 u, melted the middle of the stack at 5000 K, held it at 3200 K for 4.5 ps, cooled it to 1400 K in 9 ps and then to 100 K, and relaxed it. r²SCAN in our DFT code at 500 eV (PAW, Γ point, dipole correction) then relaxed it for up to 12 steps, towards 0.12 eV/Å. Atoms tagged 0 stayed where the potentials put them, and those tagged 2 moved as one body. The undoped stacks' and crystalline oxides' values were calculated beforehand in our DFT code, with the same PAW files. A threshold shift is the vacuum step of a blank, which is the same stack with a layer of HfO₂, less this stack's. The learned potential is poor for open 4f shells, so it melted La in place of Pm, and only the DFT relaxation tells the two apart. There Pm is trivalent, with its 4f electrons held in the core, so their levels are left out of the gap.", "check_against_measurements": "This method missed its check: for six elements, differences between mean shifts were 0.32 V off, where 0.25 was allowed and predicting no change gives 0.44. That supports a large change's direction, and not its size. The other quantities are unchecked. No measured shift was compared for B. No measured shift was compared for Pm.", "limits": "There is no silicon channel, gate metal or fixed charge, and the layer was put at the interface by hand. The potentials have no explicit long-range electrostatics. PET-MAD's energies favour large dipoles more than r²SCAN's do, so it probably exaggerates differences between layers. The slab's free faces can set its gap. The melt's height is fixed by an assumed volume for each oxide, which the added thickness mostly repeats.", "note": "This is one small glass. Its step scatters from glass to glass by 0.6 to 1.2 V, depending on the layer, so only the mean of many is a prediction. A state's shares are as our DFT code divides it among the atoms, and another division would give other shares.", "caution": "Some of these results are doubtful; see the notes after them.", "zero_of_the_shifts": "The blank only adds HfO₂ to HfO₂, which should shift nothing, yet its vacuum step lies 0.26 ± 0.05 V from that of the stack with no layer, for an unknown cause. So the zero of these shifts is unsure by about that much, and those from the blank were mostly more negative than the measured ones.", "threshold_shift_of_all_cells_V": {"mean": -0.311, "standard_error": 0.077, "cells": 128, "mean_from_the_stack_with_no_layer": -0.047}, "r2SCAN": {"vacuum_step_hafnia_less_silica_eV": -1.679, "slab_gap_eV": 4.239, "highest_filled_state_shares": {"O": 0.94, "Si": 0.01, "Hf": 0.03, "Pm": 0.01, "B": 0.01}, "lowest_empty_state_shares": {"O": 0.39, "Si": 0.0, "Hf": 0.6, "Pm": 0.0, "B": 0.0}, "threshold_shift_V": 0.135, "largest_force_left_eV_per_angstrom": 0.064, "dopants": {"B": {"effective_coordination_number": 2.97, "oxygen_bond_angstrom": 1.375, "share_of_its_oxygens_on_Si": 0.33, "share_of_its_oxygens_on_Hf": 0.61}, "Pm": {"effective_coordination_number": 5.06, "oxygen_bond_angstrom": 2.387, "share_of_its_oxygens_on_Si": 0.27, "share_of_its_oxygens_on_Hf": 0.73}}, "Si_O_Si_bridges": 43, "oxygens_on_one_Si": 10, "O_O_bonds": 0}, "structure_from_the_learned_potentials": {"cell_angstrom": [10.5, 10.5, 29.0], "elements": "O Si Si Si O O O Si O O O O O O O Si O O Si Si O O Si O O Si O O Si O Si O Si O Si O O O Si O O O O O Si Si O O O Si O O O O Si O O Si O O O O O Si O Si O Si Si Si O O O O O Hf O Hf O O Hf Hf Hf Hf Hf O O O Hf O O O O Hf O Hf O O O O O O O O O O O O O Hf O Hf Hf O Hf Hf O O O O Hf Hf O O O Hf O O Hf O Hf Hf Hf O O O Hf O O O O Hf O O O O O Pm O B B O B B O B O O O Pm O O B O", "tags": "11101010011010101100010010001110100001111110111101101010100001010011101011112111111121212122222122121222122212212221111121112221112222112212212111111111111111111111", "positions_angstrom": [[1.499, 8.462, 12.699], [6.49, 9.812, 10.383], [2.586, 8.39, 11.493], [6.634, 8.382, 7.535], [8.988, 3.371, 13.579], [3.826, 2.789, 8.85], [7.899, 10.233, 11.027], [9.465, 2.589, 8.302], [0.504, 2.255, 7.839], [0.006, 6.799, 14.08], [1.824, 7.889, 10.132], [0.215, 10.23, 7.796], [5.802, 8.819, 11.415], [9.564, 5.928, 6.115], [5.422, 0.54, 10.35], [0.152, 10.073, 6.161], [0.441, 3.204, 11.517], [7.553, 4.226, 11.379], [8.408, 1.641, 5.866], [4.251, 2.934, 7.31], [5.741, 6.997, 7.537], [3.22, 9.867, 11.337], [5.97, 5.375, 7.457], [7.142, 5.053, 6.394], [6.054, 6.313, 11.131], [5.689, 0.572, 6.128], [8.088, 7.968, 6.991], [10.138, 7.206, 8.426], [0.014, 1.798, 10.875], [1.321, 5.142, 12.96], [6.302, 4.828, 10.539], [8.391, 1.663, 7.5], [3.633, 3.318, 10.366], [6.766, 9.087, 8.977], [2.854, 0.858, 6.173], [1.548, 0.157, 5.501], [4.211, 0.313, 5.458], [1.188, 1.048, 10.003], [0.272, 7.369, 9.916], [6.562, 2.414, 12.955], [4.997, 3.962, 10.905], [9.324, 8.886, 12.983], [2.462, 4.427, 10.583], [4.683, 4.481, 7.011], [0.187, 8.326, 13.648], [5.378, 7.433, 12.069], [5.462, 5.158, 16.206], [9.31, 2.189, 9.852], [3.076, 2.492, 6.248], [7.561, 3.727, 12.957], [0.242, 5.888, 10.654], [6.43, 4.784, 8.893], [9.891, 8.589, 10.544], [9.149, 4.119, 7.906], [6.947, 4.888, 15.483], [2.651, 0.53, 7.784], [3.749, 7.348, 11.948], [9.586, 7.378, 6.892], [9.504, 0.503, 5.467], [8.792, 3.213, 5.467], [6.974, 1.133, 5.277], [3.365, 1.992, 11.242], [6.045, 9.573, 6.622], [4.218, 0.634, 11.465], [5.433, 1.809, 7.164], [8.686, 4.574, 6.412], [10.108, 0.595, 11.878], [9.301, 9.695, 11.58], [1.087, 4.698, 11.42], [1.196, 0.878, 8.417], [10.365, 6.877, 18.337], [10.424, 8.464, 5.995], [8.37, 4.9, 19.257], [4.506, 0.991, 16.54], [3.119, 5.701, 17.91], [1.254, 5.951, 17.157], [10.169, 1.168, 21.908], [3.399, 4.206, 19.419], [4.87, 7.769, 20.081], [7.123, 3.292, 15.798], [4.808, 1.157, 18.552], [8.394, 6.594, 18.078], [10.103, 8.82, 19.483], [6.6, 9.026, 19.581], [6.669, 4.947, 23.296], [4.804, 7.842, 15.645], [4.921, 8.899, 23.661], [5.258, 5.116, 19.188], [4.921, 7.531, 22.19], [6.863, 8.972, 15.273], [3.165, 3.696, 21.71], [6.669, 6.414, 21.902], [10.173, 3.696, 21.714], [10.169, 4.945, 23.299], [3.167, 1.167, 21.905], [6.651, 3.766, 19.572], [4.916, 3.649, 23.661], [1.422, 8.895, 23.662], [8.363, 7.732, 20.031], [10.168, 6.415, 21.906], [3.76, 8.572, 17.832], [1.421, 3.648, 23.673], [1.418, 0.838, 23.723], [8.419, 0.842, 23.722], [4.975, 10.284, 20.023], [8.416, 6.093, 23.72], [6.676, 3.694, 21.713], [4.92, 0.84, 23.715], [2.766, 0.527, 18.947], [4.92, 2.28, 22.189], [6.677, 8.944, 21.707], [10.313, 3.832, 19.478], [1.419, 7.53, 22.188], [1.418, 6.092, 23.72], [8.42, 7.532, 22.188], [5.068, 2.937, 16.271], [6.38, 10.277, 17.97], [6.249, 2.563, 18.054], [0.497, 0.051, 19.047], [1.463, 4.84, 19.678], [10.169, 10.192, 23.294], [3.289, 9.044, 19.686], [1.472, 8.124, 20.034], [8.376, 10.367, 19.79], [3.171, 6.416, 21.906], [6.672, 10.195, 23.292], [10.171, 8.944, 21.706], [8.519, 2.304, 19.931], [4.763, 6.808, 17.434], [0.528, 9.351, 14.875], [1.418, 2.283, 22.197], [8.421, 2.284, 22.195], [3.168, 10.192, 23.292], [8.424, 3.65, 23.672], [10.472, 4.077, 17.561], [8.058, 5.767, 16.279], [3.168, 4.944, 23.297], [6.673, 1.166, 21.903], [9.21, 0.392, 15.284], [4.921, 6.092, 23.723], [8.423, 8.898, 23.663], [7.891, 10.046, 16.627], [3.168, 8.944, 21.705], [6.549, 7.472, 18.106], [4.674, 2.722, 14.365], [5.898, 7.534, 13.587], [6.945, 4.985, 13.861], [9.73, 2.845, 15.662], [1.243, 2.2, 19.848], [5.888, 8.139, 14.826], [0.061, 0.118, 15.27], [0.898, 5.007, 15.312], [5.353, 2.007, 13.433], [1.474, 0.954, 19.258], [8.717, 1.19, 17.798], [0.757, 5.636, 14.114], [3.648, 3.061, 17.834], [1.851, 7.558, 16.304], [4.853, 2.632, 20.125], [2.902, 9.548, 15.891], [4.812, 0.793, 12.978], [8.902, 8.728, 17.636], [8.548, 1.089, 19.139], [0.984, 0.998, 15.681]]}, "structure_after_r2SCAN": {"cell_angstrom": [10.5, 10.5, 29.0], "elements": "O Si Si Si O O O Si O O O O O O O Si O O Si Si O O Si O O Si O O Si O Si O Si O Si O O O Si O O O O O Si Si O O O Si O O O O Si O O Si O O O O O Si O Si O Si Si Si O O O O O Hf O Hf O O Hf Hf Hf Hf Hf O O O Hf O O O O Hf O Hf O O O O O O O O O O O O O Hf O Hf Hf O Hf Hf O O O O Hf Hf O O O Hf O O Hf O Hf Hf Hf O O O Hf O O O O Hf O O O O O Pm O B B O B B O B O O O Pm O O B O", "tags": "11101010011010101100010010001110100001111110111101101010100001010011101011112111111121212122222122121222122212212221111121112221112222112212212111111111111111111111", "positions_angstrom": [[1.459, 8.351, 12.786], [6.418, 9.743, 10.395], [2.492, 8.3, 11.514], [6.634, 8.382, 7.535], [8.862, 3.176, 13.525], [3.826, 2.789, 8.85], [7.799, 10.144, 11.112], [9.465, 2.589, 8.302], [0.504, 2.255, 7.839], [-0.137, 6.634, 14.042], [1.719, 7.814, 10.171], [0.215, 10.23, 7.796], [5.684, 8.731, 11.38], [9.564, 5.928, 6.115], [5.325, 0.444, 10.303], [0.152, 10.073, 6.161], [0.394, 3.116, 11.538], [7.492, 4.102, 11.338], [8.408, 1.641, 5.866], [4.251, 2.934, 7.31], [5.741, 6.997, 7.537], [3.085, 9.785, 11.312], [5.97, 5.375, 7.457], [7.142, 5.053, 6.394], [6.031, 6.254, 11.073], [5.689, 0.572, 6.128], [8.088, 7.968, 6.991], [10.138, 7.206, 8.426], [-0.034, 1.723, 10.872], [1.269, 5.072, 12.932], [6.261, 4.76, 10.518], [8.391, 1.663, 7.5], [3.591, 3.267, 10.368], [6.766, 9.087, 8.977], [2.854, 0.858, 6.173], [1.548, 0.157, 5.501], [4.211, 0.313, 5.458], [1.162, 1.012, 10.003], [0.184, 7.288, 9.941], [6.465, 2.208, 12.825], [4.936, 3.941, 10.908], [9.28, 8.817, 13.027], [2.392, 4.349, 10.56], [4.683, 4.481, 7.011], [0.105, 8.172, 13.681], [5.29, 7.323, 12.003], [5.252, 4.804, 16.134], [9.286, 2.148, 9.84], [3.076, 2.492, 6.248], [7.45, 3.526, 12.879], [0.154, 5.79, 10.639], [6.43, 4.784, 8.893], [9.777, 8.473, 10.591], [9.149, 4.119, 7.906], [6.733, 4.533, 15.406], [2.651, 0.53, 7.784], [3.662, 7.252, 11.91], [9.586, 7.378, 6.892], [9.504, 0.503, 5.467], [8.792, 3.213, 5.467], [6.974, 1.133, 5.277], [3.335, 1.927, 11.23], [6.045, 9.573, 6.622], [4.12, 0.524, 11.413], [5.433, 1.809, 7.164], [8.686, 4.574, 6.412], [10.055, 0.499, 11.849], [9.22, 9.608, 11.611], [1.024, 4.61, 11.401], [1.196, 0.878, 8.417], [10.118, 6.5, 18.194], [10.424, 8.464, 5.995], [8.115, 4.455, 19.132], [4.265, 0.594, 16.406], [2.894, 5.293, 17.852], [1.033, 5.563, 17.068], [9.904, 0.69, 21.798], [3.161, 3.779, 19.322], [4.591, 7.328, 19.959], [6.952, 2.946, 15.731], [4.564, 0.719, 18.441], [8.141, 6.182, 17.989], [9.856, 8.38, 19.38], [6.342, 8.593, 19.472], [6.404, 4.468, 23.186], [4.581, 7.553, 15.526], [4.656, 8.42, 23.551], [5.022, 4.674, 19.122], [4.656, 7.052, 22.081], [6.642, 8.726, 15.242], [2.9, 3.218, 21.601], [6.404, 5.936, 21.792], [9.908, 3.218, 21.604], [9.904, 4.467, 23.189], [2.902, 0.689, 21.795], [6.404, 3.329, 19.477], [4.652, 3.171, 23.551], [1.157, 8.417, 23.552], [8.107, 7.286, 19.926], [9.903, 5.937, 21.796], [3.546, 8.227, 17.732], [1.156, 3.17, 23.563], [1.154, 0.36, 23.613], [8.154, 0.364, 23.612], [4.714, 9.847, 19.932], [8.151, 5.615, 23.61], [6.411, 3.216, 21.603], [4.655, 0.362, 23.605], [2.521, 0.1, 18.823], [4.655, 1.802, 22.08], [6.412, 8.466, 21.598], [10.059, 3.376, 19.353], [1.154, 7.052, 22.078], [1.153, 5.614, 23.61], [8.155, 7.054, 22.078], [4.851, 2.559, 16.202], [6.157, 9.886, 17.901], [6.0, 2.139, 17.942], [0.266, -0.423, 18.864], [1.2, 4.386, 19.572], [9.904, 9.714, 23.184], [3.028, 8.622, 19.591], [1.217, 7.671, 19.931], [8.133, 9.94, 19.722], [2.906, 5.938, 21.796], [6.407, 9.717, 23.182], [9.906, 8.466, 21.597], [8.239, 1.87, 19.878], [4.493, 6.434, 17.314], [0.428, 9.122, 14.99], [1.154, 1.805, 22.087], [8.156, 1.806, 22.085], [2.904, 9.713, 23.182], [8.159, 3.172, 23.562], [10.23, 3.674, 17.448], [7.856, 5.401, 16.187], [2.903, 4.466, 23.187], [6.408, 0.688, 21.793], [9.052, 0.131, 15.273], [4.656, 5.614, 23.613], [8.158, 8.42, 23.554], [7.713, 9.737, 16.577], [2.904, 8.465, 21.596], [6.283, 7.041, 18.001], [4.582, 2.509, 14.274], [5.791, 7.32, 13.52], [6.737, 4.706, 13.801], [9.518, 2.551, 15.562], [0.956, 1.724, 19.716], [5.699, 7.887, 14.76], [-0.086, -0.083, 15.284], [0.61, 4.713, 15.21], [5.273, 1.807, 13.341], [1.218, 0.503, 19.102], [8.506, 0.823, 17.765], [0.588, 5.45, 14.061], [3.4, 2.651, 17.734], [1.753, 7.11, 16.205], [4.604, 2.177, 20.014], [2.766, 9.14, 15.83], [4.734, 0.588, 12.917], [8.619, 8.338, 17.554], [8.302, 0.668, 19.092], [0.783, 0.872, 15.604]]}, "notes_on_the_results": {"known_limit": "Where our DFT code holds a lanthanide's 4f shell in the core, it uses pslibrary's PAW files with an added f projector. That projector was set by agreement with VASP, so a repeat in VASP isn't wholly independent. "}, "run_times": ["melt and quench of 2 cells with the learned potential PET-MAD, 64 runs (164 atoms): 3,337 to 7,454 s each on 4 vCPUs (AMD EPYC).", "r²SCAN relaxation in our DFT code, 128 runs (164 atoms): 127 to 736 s each on 16 vCPUs (AMD EPYC, Intel Xeon).", "HSE06 single point in our DFT code, 4 runs (164 atoms): 388 to 731 s each on 16 vCPUs (AMD EPYC, Intel Xeon)."]}